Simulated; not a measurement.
{"series": "A free film of tetragonal (P4₂/nmc) Hf0.5Zr0.5O2 with (001) faces, 6 layers of cations thick, at its crystal's own lattice, with n × (H2O taken up) on each face of the cell", "what_changes": "the number n", "about": "These values are gathered from the members' own records, and the series may have further members that aren't given here. A pair of members is compared in the methods that have both. The methods disagree on it if two put it in opposite orders, each by more than any stated margin, and it's otherwise too close to tell if one is within that margin. Signs are counted likewise. A percentage is null where the mean size is within the margin. Agreement between methods doesn't show that they're right.", "quantities": [{"quantity": "the mean surface energy of its two faces, against free H2O at 0 K, in J/m²", "methods_and_checks": ["Single points, in VASP unless another code is named, on r²SCAN+rVV10 structures that the learned potential PET-MAD searched, at 0 K with static nuclei. One-shot HSE06 is HSE06's energy and levels on r²SCAN+rVV10's orbitals, without self-consistency. r²SCAN+rVV10's adsorption energies of water, with no vibrations, against 10 heats measured on oxides' powders: 39% off on average (our mark is 25%), and 10 are too large in size; the changes between them are 59% off (mark 50%), and 26 of 33 go the right way. This missed our marks. r²SCAN+rVV10's adsorption energies of water and ammonia, with no vibrations, against 6 from thermal desorption off single faces of TiO2 and MgO: 24% off on average (our mark is 25%), and 5 are too large in size; the changes between them are 40% off (mark 50%), and 6 of 6 go the right way. This met our marks. r²SCAN+rVV10's surface energies with water, against 7 measured on powders: 62% off on average (our mark is 25%), and 0 are too large in size; the changes between them are 92% off (mark 50%), and 13 of 17 go the right way. This missed our marks. A search with twice the effort, from another seed, found a lower form, by over 0.02 J/m², in 3 of 34 films with an ending or moved ions that keep their phase. The largest gain was 0.09 J/m², or 8% of their mean surface energy. The records give the forms so found, but a film with no such start may have missed as much."], "members": [{"member": "n = 1", "note": "It has left its phase, as it was cut, and its middle fits the polar orthorhombic (Pca2₁) crystal. The bare film that its change counts from is only metastable, 0.13 J/m² over one that has left the phase, in r²SCAN+rVV10."}, {"member": "n = 2", "note": "A film that we count as having left this phase is 0.21 J/m² lower in r²SCAN+rVV10. Any faces with which it leaves its phase are passed over, so its faces needn't be those that it has at other thicknesses. It takes a lower and more distorted form than the like films of HfO2 and ZrO2, with which HfO2's fails our marks. The bare film that its change counts from is only metastable, 0.13 J/m² over one that has left the phase, in r²SCAN+rVV10.", "r²SCAN+rVV10": -0.11, "r²SCAN": -0.181, "PBEsol": -0.203, "LDA": -0.446, "one-shot HSE06": -0.063, "HSE06": -0.064}, {"member": "n = 3", "note": "A film that we count as having left this phase is 0.41 J/m² lower in r²SCAN+rVV10. Any faces with which it leaves its phase are passed over, so its faces needn't be those that it has at other thicknesses. The bare film that its change counts from is only metastable, 0.13 J/m² over one that has left the phase, in r²SCAN+rVV10. Some of its molecules are on no cation, and its levels depend on how those are turned, so they aren't compared.", "r²SCAN+rVV10": -0.324, "r²SCAN": -0.288, "PBEsol": -0.432, "LDA": -0.952, "one-shot HSE06": -0.057, "HSE06": -0.067}, {"member": "n = 4", "note": "A film that we count as having left this phase is 0.34 J/m² lower in r²SCAN+rVV10. Any faces with which it leaves its phase are passed over, so its faces needn't be those that it has at other thicknesses. The bare film that its change counts from is only metastable, 0.13 J/m² over one that has left the phase, in r²SCAN+rVV10. Some of its molecules are on no cation, and its levels depend on how those are turned, so they aren't compared.", "r²SCAN+rVV10": -0.901, "r²SCAN": -0.783, "PBEsol": -0.989, "LDA": -1.763, "one-shot HSE06": -0.46, "HSE06": -0.474}], "agreement": {"margin": 0.02, "all methods": {"on_each_member's_sign": {"agree": 3, "disagree": 0}, "on_each_pair's_order": {"agree": 2, "disagree": 0, "too_close_to_tell": 1}}, "r²SCAN against r²SCAN+rVV10": {"on_each_member's_sign": {"agree": 3, "disagree": 0}, "on_each_pair's_order": {"agree": 3, "disagree": 0}, "mean_difference": 0.0277, "mean_absolute_difference_as_percent_of_the_mean_size": 16.9, "mean_absolute_difference_in_changes_between_members_as_percent_of_their_mean_size": 23.9}, "PBEsol against r²SCAN+rVV10": {"on_each_member's_sign": {"agree": 3, "disagree": 0}, "on_each_pair's_order": {"agree": 3, "disagree": 0}, "mean_difference": -0.0963, "mean_absolute_difference_as_percent_of_the_mean_size": 21.6, "mean_absolute_difference_in_changes_between_members_as_percent_of_their_mean_size": 2.5}, "LDA against r²SCAN+rVV10": {"on_each_member's_sign": {"agree": 3, "disagree": 0}, "on_each_pair's_order": {"agree": 3, "disagree": 0}, "mean_difference": -0.609, "mean_absolute_difference_as_percent_of_the_mean_size": 136.8, "mean_absolute_difference_in_changes_between_members_as_percent_of_their_mean_size": 66.5}, "one-shot HSE06 against r²SCAN+rVV10": {"on_each_member's_sign": {"agree": 3, "disagree": 0}, "on_each_pair's_order": {"agree": 2, "disagree": 0, "too_close_to_tell": 1}, "mean_difference": 0.252, "mean_absolute_difference_as_percent_of_the_mean_size": 56.6, "mean_absolute_difference_in_changes_between_members_as_percent_of_their_mean_size": 49.8}, "HSE06 against r²SCAN+rVV10": {"on_each_member's_sign": {"agree": 3, "disagree": 0}, "on_each_pair's_order": {"agree": 2, "disagree": 0, "too_close_to_tell": 1}, "mean_difference": 0.243, "mean_absolute_difference_as_percent_of_the_mean_size": 54.7, "mean_absolute_difference_in_changes_between_members_as_percent_of_their_mean_size": 48.2}}}, {"quantity": "the film's energy over the compound's usual crystal, against free H2O at 0 K, in meV per cation", "methods_and_checks": ["Single points, in VASP unless another code is named, on r²SCAN+rVV10 structures that the learned potential PET-MAD searched, at 0 K with static nuclei. One-shot HSE06 is HSE06's energy and levels on r²SCAN+rVV10's orbitals, without self-consistency. r²SCAN+rVV10's adsorption energies of water, with no vibrations, against 10 heats measured on oxides' powders: 39% off on average (our mark is 25%), and 10 are too large in size; the changes between them are 59% off (mark 50%), and 26 of 33 go the right way. This missed our marks. r²SCAN+rVV10's adsorption energies of water and ammonia, with no vibrations, against 6 from thermal desorption off single faces of TiO2 and MgO: 24% off on average (our mark is 25%), and 5 are too large in size; the changes between them are 40% off (mark 50%), and 6 of 6 go the right way. This met our marks. r²SCAN+rVV10's surface energies with water, against 7 measured on powders: 62% off on average (our mark is 25%), and 0 are too large in size; the changes between them are 92% off (mark 50%), and 13 of 17 go the right way. This missed our marks. A search with twice the effort, from another seed, found a lower form, by over 0.02 J/m², in 3 of 34 films with an ending or moved ions that keep their phase. The largest gain was 0.09 J/m², or 8% of their mean surface energy. The records give the forms so found, but a film with no such start may have missed as much."], "members": [{"member": "n = 1", "note": "It has left its phase, as it was cut, and its middle fits the polar orthorhombic (Pca2₁) crystal. The bare film that its change counts from is only metastable, 0.13 J/m² over one that has left the phase, in r²SCAN+rVV10.", "r²SCAN+rVV10": 186.5, "r²SCAN": 161.4, "PBEsol": 148.7, "LDA": 125.4, "one-shot HSE06": 171.0, "HSE06": 170.3}, {"member": "n = 2", "note": "A film that we count as having left this phase is 0.21 J/m² lower in r²SCAN+rVV10. Any faces with which it leaves its phase are passed over, so its faces needn't be those that it has at other thicknesses. It takes a lower and more distorted form than the like films of HfO2 and ZrO2, with which HfO2's fails our marks. The bare film that its change counts from is only metastable, 0.13 J/m² over one that has left the phase, in r²SCAN+rVV10.", "r²SCAN+rVV10": 65.2, "r²SCAN": 65.5, "PBEsol": 52.4, "LDA": -34.5, "one-shot HSE06": 108.8, "HSE06": 107.3}, {"member": "n = 3", "note": "A film that we count as having left this phase is 0.41 J/m² lower in r²SCAN+rVV10. Any faces with which it leaves its phase are passed over, so its faces needn't be those that it has at other thicknesses. The bare film that its change counts from is only metastable, 0.13 J/m² over one that has left the phase, in r²SCAN+rVV10. Some of its molecules are on no cation, and its levels depend on how those are turned, so they aren't compared.", "r²SCAN+rVV10": 8.1, "r²SCAN": 37.0, "PBEsol": -8.4, "LDA": -169.3, "one-shot HSE06": 110.2, "HSE06": 106.5}, {"member": "n = 4", "note": "A film that we count as having left this phase is 0.34 J/m² lower in r²SCAN+rVV10. Any faces with which it leaves its phase are passed over, so its faces needn't be those that it has at other thicknesses. The bare film that its change counts from is only metastable, 0.13 J/m² over one that has left the phase, in r²SCAN+rVV10. Some of its molecules are on no cation, and its levels depend on how those are turned, so they aren't compared.", "r²SCAN+rVV10": -145.8, "r²SCAN": -95.1, "PBEsol": -157.1, "LDA": -385.5, "one-shot HSE06": 3.0, "HSE06": -2.1}], "agreement": {"margin": 3.0, "all methods": {"on_each_member's_sign": {"agree": 1, "disagree": 2, "too_close_to_tell": 1}, "on_each_pair's_order": {"agree": 5, "disagree": 0, "too_close_to_tell": 1}}, "r²SCAN against r²SCAN+rVV10": {"on_each_member's_sign": {"agree": 4, "disagree": 0}, "on_each_pair's_order": {"agree": 6, "disagree": 0}, "mean_difference": 13.7, "mean_absolute_difference_as_percent_of_the_mean_size": 25.9, "mean_absolute_difference_in_changes_between_members_as_percent_of_their_mean_size": 24.3}, "PBEsol against r²SCAN+rVV10": {"on_each_member's_sign": {"agree": 3, "disagree": 1}, "on_each_pair's_order": {"agree": 6, "disagree": 0}, "mean_difference": -19.6, "mean_absolute_difference_as_percent_of_the_mean_size": 19.3, "mean_absolute_difference_in_changes_between_members_as_percent_of_their_mean_size": 7.9}, "LDA against r²SCAN+rVV10": {"on_each_member's_sign": {"agree": 2, "disagree": 2}, "on_each_pair's_order": {"agree": 6, "disagree": 0}, "mean_difference": -144.0, "mean_absolute_difference_as_percent_of_the_mean_size": 142.5, "mean_absolute_difference_in_changes_between_members_as_percent_of_their_mean_size": 58.2}, "one-shot HSE06 against r²SCAN+rVV10": {"on_each_member's_sign": {"agree": 3, "disagree": 0, "too_close_to_tell": 1}, "on_each_pair's_order": {"agree": 5, "disagree": 0, "too_close_to_tell": 1}, "mean_difference": 69.8, "mean_absolute_difference_as_percent_of_the_mean_size": 76.4, "mean_absolute_difference_in_changes_between_members_as_percent_of_their_mean_size": 52.3}, "HSE06 against r²SCAN+rVV10": {"on_each_member's_sign": {"agree": 3, "disagree": 0, "too_close_to_tell": 1}, "on_each_pair's_order": {"agree": 5, "disagree": 0, "too_close_to_tell": 1}, "mean_difference": 67.0, "mean_absolute_difference_as_percent_of_the_mean_size": 74.1, "mean_absolute_difference_in_changes_between_members_as_percent_of_their_mean_size": 50.9}}}, {"quantity": "the film's gap, in eV", "methods_and_checks": ["Single points, in VASP unless another code is named, on r²SCAN+rVV10 structures that the learned potential PET-MAD searched, at 0 K with static nuclei. One-shot HSE06 is HSE06's energy and levels on r²SCAN+rVV10's orbitals, without self-consistency. The crystals' ionisation energies in HSE06, one-shot or self-consistent, against 9 from photoemission on oxides and GaN: 7% off on average (our mark is 10%), and 3 are too large in size; the changes between them are 71% off (mark 50%), and 24 of 27 go the right way. This missed our marks. A search with twice the effort, from another seed, found a lower form, by over 0.02 J/m², in 3 of 34 films with an ending or moved ions that keep their phase. The largest gain was 0.09 J/m², or 8% of their mean surface energy. The records give the forms so found, but a film with no such start may have missed as much. With hydrogen on the faces, the levels depend on which of several nearly tied arrangements is lowest. In 33 of our first 94 watered films with several forms, those within 0.1 eV of each other differed by over 0.5 eV in the vacuum's step, and by up to 1.9 eV, or 30% of an ionisation energy. One-shot gaps are wider than self-consistent ones by 10% in TiO2, 32% in CeO2, and within 5% of them in our other compounds that had both."], "members": [{"member": "n = 1", "note": "It has left its phase, as it was cut, and its middle fits the polar orthorhombic (Pca2₁) crystal. The bare film that its change counts from is only metastable, 0.13 J/m² over one that has left the phase, in r²SCAN+rVV10.", "r²SCAN+rVV10": 4.38, "one-shot HSE06": 5.64, "HSE06": 5.52}, {"member": "n = 2", "note": "A film that we count as having left this phase is 0.21 J/m² lower in r²SCAN+rVV10. Any faces with which it leaves its phase are passed over, so its faces needn't be those that it has at other thicknesses. It takes a lower and more distorted form than the like films of HfO2 and ZrO2, with which HfO2's fails our marks. The bare film that its change counts from is only metastable, 0.13 J/m² over one that has left the phase, in r²SCAN+rVV10.", "r²SCAN+rVV10": 4.73, "one-shot HSE06": 5.98, "HSE06": 5.89}, {"member": "n = 3", "note": "A film that we count as having left this phase is 0.41 J/m² lower in r²SCAN+rVV10. Any faces with which it leaves its phase are passed over, so its faces needn't be those that it has at other thicknesses. The bare film that its change counts from is only metastable, 0.13 J/m² over one that has left the phase, in r²SCAN+rVV10. Some of its molecules are on no cation, and its levels depend on how those are turned, so they aren't compared."}, {"member": "n = 4", "note": "A film that we count as having left this phase is 0.34 J/m² lower in r²SCAN+rVV10. Any faces with which it leaves its phase are passed over, so its faces needn't be those that it has at other thicknesses. The bare film that its change counts from is only metastable, 0.13 J/m² over one that has left the phase, in r²SCAN+rVV10. Some of its molecules are on no cation, and its levels depend on how those are turned, so they aren't compared."}], "agreement": {"margin": 0.05, "all methods": {"on_each_member's_sign": {"agree": 2, "disagree": 0}, "on_each_pair's_order": {"agree": 1, "disagree": 0}}, "one-shot HSE06 against r²SCAN+rVV10": {"on_each_member's_sign": {"agree": 2, "disagree": 0}, "on_each_pair's_order": {"agree": 1, "disagree": 0}, "mean_difference": 1.25, "mean_absolute_difference_as_percent_of_the_mean_size": 27.6, "mean_absolute_difference_in_changes_between_members_as_percent_of_their_mean_size": 2.9}, "HSE06 against r²SCAN+rVV10": {"on_each_member's_sign": {"agree": 2, "disagree": 0}, "on_each_pair's_order": {"agree": 1, "disagree": 0}, "mean_difference": 1.15, "mean_absolute_difference_as_percent_of_the_mean_size": 25.2, "mean_absolute_difference_in_changes_between_members_as_percent_of_their_mean_size": 5.7}}}, {"quantity": "the energy of the change from the bare film, against free H2O at 0 K, in eV for each (H2O taken up)", "methods_and_checks": ["Single points, in VASP unless another code is named, on r²SCAN+rVV10 structures that the learned potential PET-MAD searched, at 0 K with static nuclei. One-shot HSE06 is HSE06's energy and levels on r²SCAN+rVV10's orbitals, without self-consistency. r²SCAN+rVV10's adsorption energies of water, with no vibrations, against 10 heats measured on oxides' powders: 39% off on average (our mark is 25%), and 10 are too large in size; the changes between them are 59% off (mark 50%), and 26 of 33 go the right way. This missed our marks. r²SCAN+rVV10's adsorption energies of water and ammonia, with no vibrations, against 6 from thermal desorption off single faces of TiO2 and MgO: 24% off on average (our mark is 25%), and 5 are too large in size; the changes between them are 40% off (mark 50%), and 6 of 6 go the right way. This met our marks. r²SCAN+rVV10's surface energies with water, against 7 measured on powders: 62% off on average (our mark is 25%), and 0 are too large in size; the changes between them are 92% off (mark 50%), and 13 of 17 go the right way. This missed our marks. A search with twice the effort, from another seed, found a lower form, by over 0.02 J/m², in 3 of 34 films with an ending or moved ions that keep their phase. The largest gain was 0.09 J/m², or 8% of their mean surface energy. The records give the forms so found, but a film with no such start may have missed as much."], "members": [{"member": "n = 1", "note": "It has left its phase, as it was cut, and its middle fits the polar orthorhombic (Pca2₁) crystal. The bare film that its change counts from is only metastable, 0.13 J/m² over one that has left the phase, in r²SCAN+rVV10.", "r²SCAN+rVV10": -2.172, "r²SCAN": -1.996, "PBEsol": -1.98, "LDA": -2.481, "one-shot HSE06": -1.804, "HSE06": -1.802}, {"member": "n = 2", "note": "A film that we count as having left this phase is 0.21 J/m² lower in r²SCAN+rVV10. Any faces with which it leaves its phase are passed over, so its faces needn't be those that it has at other thicknesses. It takes a lower and more distorted form than the like films of HfO2 and ZrO2, with which HfO2's fails our marks. The bare film that its change counts from is only metastable, 0.13 J/m² over one that has left the phase, in r²SCAN+rVV10.", "r²SCAN+rVV10": -1.45, "r²SCAN": -1.286, "PBEsol": -1.278, "LDA": -1.72, "one-shot HSE06": -1.088, "HSE06": -1.09}, {"member": "n = 3", "note": "A film that we count as having left this phase is 0.41 J/m² lower in r²SCAN+rVV10. Any faces with which it leaves its phase are passed over, so its faces needn't be those that it has at other thicknesses. The bare film that its change counts from is only metastable, 0.13 J/m² over one that has left the phase, in r²SCAN+rVV10. Some of its molecules are on no cation, and its levels depend on how those are turned, so they aren't compared.", "r²SCAN+rVV10": -1.081, "r²SCAN": -0.914, "PBEsol": -0.974, "LDA": -1.416, "one-shot HSE06": -0.723, "HSE06": -0.728}, {"member": "n = 4", "note": "A film that we count as having left this phase is 0.34 J/m² lower in r²SCAN+rVV10. Any faces with which it leaves its phase are passed over, so its faces needn't be those that it has at other thicknesses. The bare film that its change counts from is only metastable, 0.13 J/m² over one that has left the phase, in r²SCAN+rVV10. Some of its molecules are on no cation, and its levels depend on how those are turned, so they aren't compared.", "r²SCAN+rVV10": -1.041, "r²SCAN": -0.884, "PBEsol": -0.954, "LDA": -1.387, "one-shot HSE06": -0.703, "HSE06": -0.709}], "agreement": {"margin": 0.03, "all methods": {"on_each_member's_sign": {"agree": 4, "disagree": 0}, "on_each_pair's_order": {"agree": 5, "disagree": 0, "too_close_to_tell": 1}}, "r²SCAN against r²SCAN+rVV10": {"on_each_member's_sign": {"agree": 4, "disagree": 0}, "on_each_pair's_order": {"agree": 5, "disagree": 0, "too_close_to_tell": 1}, "mean_difference": 0.166, "mean_absolute_difference_as_percent_of_the_mean_size": 11.6, "mean_absolute_difference_in_changes_between_members_as_percent_of_their_mean_size": 1.6}, "PBEsol against r²SCAN+rVV10": {"on_each_member's_sign": {"agree": 4, "disagree": 0}, "on_each_pair's_order": {"agree": 5, "disagree": 0, "too_close_to_tell": 1}, "mean_difference": 0.14, "mean_absolute_difference_as_percent_of_the_mean_size": 9.7, "mean_absolute_difference_in_changes_between_members_as_percent_of_their_mean_size": 10.1}, "LDA against r²SCAN+rVV10": {"on_each_member's_sign": {"agree": 4, "disagree": 0}, "on_each_pair's_order": {"agree": 5, "disagree": 0, "too_close_to_tell": 1}, "mean_difference": -0.315, "mean_absolute_difference_as_percent_of_the_mean_size": 21.9, "mean_absolute_difference_in_changes_between_members_as_percent_of_their_mean_size": 6.8}, "one-shot HSE06 against r²SCAN+rVV10": {"on_each_member's_sign": {"agree": 4, "disagree": 0}, "on_each_pair's_order": {"agree": 5, "disagree": 0, "too_close_to_tell": 1}, "mean_difference": 0.356, "mean_absolute_difference_as_percent_of_the_mean_size": 24.8, "mean_absolute_difference_in_changes_between_members_as_percent_of_their_mean_size": 2.5}, "HSE06 against r²SCAN+rVV10": {"on_each_member's_sign": {"agree": 4, "disagree": 0}, "on_each_pair's_order": {"agree": 5, "disagree": 0, "too_close_to_tell": 1}, "mean_difference": 0.354, "mean_absolute_difference_as_percent_of_the_mean_size": 24.6, "mean_absolute_difference_in_changes_between_members_as_percent_of_their_mean_size": 3.2}}}, {"quantity": "the mean surface stress, in N/m", "methods_and_checks": ["Single points, in VASP unless another code is named, on r²SCAN+rVV10 structures that the learned potential PET-MAD searched, at 0 K with static nuclei. One-shot HSE06 is HSE06's energy and levels on r²SCAN+rVV10's orbitals, without self-consistency. It hasn't been checked against measurements. A search with twice the effort, from another seed, found a lower form, by over 0.02 J/m², in 3 of 34 films with an ending or moved ions that keep their phase. The largest gain was 0.09 J/m², or 8% of their mean surface energy. The records give the forms so found, but a film with no such start may have missed as much."], "members": [{"member": "n = 1", "note": "It has left its phase, as it was cut, and its middle fits the polar orthorhombic (Pca2₁) crystal. The bare film that its change counts from is only metastable, 0.13 J/m² over one that has left the phase, in r²SCAN+rVV10."}, {"member": "n = 2", "note": "A film that we count as having left this phase is 0.21 J/m² lower in r²SCAN+rVV10. Any faces with which it leaves its phase are passed over, so its faces needn't be those that it has at other thicknesses. It takes a lower and more distorted form than the like films of HfO2 and ZrO2, with which HfO2's fails our marks. The bare film that its change counts from is only metastable, 0.13 J/m² over one that has left the phase, in r²SCAN+rVV10.", "r²SCAN+rVV10": -1.07}, {"member": "n = 3", "note": "A film that we count as having left this phase is 0.41 J/m² lower in r²SCAN+rVV10. Any faces with which it leaves its phase are passed over, so its faces needn't be those that it has at other thicknesses. The bare film that its change counts from is only metastable, 0.13 J/m² over one that has left the phase, in r²SCAN+rVV10. Some of its molecules are on no cation, and its levels depend on how those are turned, so they aren't compared.", "r²SCAN+rVV10": -0.62}, {"member": "n = 4", "note": "A film that we count as having left this phase is 0.34 J/m² lower in r²SCAN+rVV10. Any faces with which it leaves its phase are passed over, so its faces needn't be those that it has at other thicknesses. The bare film that its change counts from is only metastable, 0.13 J/m² over one that has left the phase, in r²SCAN+rVV10. Some of its molecules are on no cation, and its levels depend on how those are turned, so they aren't compared.", "r²SCAN+rVV10": -1.03}]}]}